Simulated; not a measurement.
{"formula": "K3Ce2NpSe6", "space_group": "C2/m", "property": "magnetic ground state among collinear orders", "method": {"name": "r²SCAN+rVV10", "program": "dft", "known_error": "On compounds of Ce, Yb and the actinides in our tests, it told rightly whether a magnet has a net moment or is an antiferromagnet in 29 of 41, and gave moments to 30 of 43 that have no magnetic order."}, "notes": ["The moments are spins alone, and a site's is that within a sphere whose radius is about 0.4 of its atom's shortest bond.", "A label such as Se1 counts that element's sites, in the structure's order.", "The values with spin–orbit coupling rest on a further run, with no atom moved and the spins started along c. All the others leave it out. A small change in Ce's spin doesn't show that the coupling matters little.", "r²SCAN leaves the 4f electron of trivalent Ce at the Fermi level, which can make an insulator a metal. A partly filled 4f shell has several states in r²SCAN, and a calculation can end in one that is up to 0.1 eV per atom above the lowest.", "A partly filled 5f shell has several states in r²SCAN, and a calculation can end in one that is up to 0.1 eV per atom above the lowest, with another gap and another ranking of the magnetic orders.", "The moments on neptunium are the spins alone, without the orbital moment, which opposes the spin and is usually as large or larger. The real moments on neptunium, and their order, may be quite different, or they may vanish.", "r²SCAN puts the filled 5f levels of neptunium too high and the empty ones too low, so the real gap may be much wider than r²SCAN's.", "The moment on Ce is the spin alone, without the orbital moment, which opposes the spin and is usually larger."], "caution": "Some of these results are doubtful; see the notes after them.", "values": {"magnetic_order": "ferromagnetic", "kind_of_order_is_decided_in_this_method": false, "net_moment_μB_per_formula_unit": 6.0, "magnetisation_T": 0.19, "site_moments_μB": {"Ce": 1.03, "Np": 3.71, "Se1": -0.03, "Se2": -0.03}, "with_spin_orbit": {"sizes_of_spin_moments_μB": {"Ce": 1.02, "Np": 3.57}, "net_spin_moment_μB_per_formula_unit": 5.86}, "without_it_on_the_same_k_points": {"sizes_of_spin_moments_μB": {"Ce": 1.03, "Np": 3.71}, "net_spin_moment_μB_per_formula_unit": 6.0}, "list_of_orders": [{"order": "spins opposed in none of the Ce–Ce pairs at 4.35 Å and all of the Ce–Np pairs at 7.94 Å", "energy_meV_per_magnetic_atom": -2.1}, {"order": "parallel spins", "energy_meV_per_magnetic_atom": 0}, {"order": "spins opposed in 1/3 of the Ce–Ce pairs at 4.35 Å and 1/4 of the Ce–Np pairs at 7.94 Å", "energy_meV_per_magnetic_atom": 2.4}]}, "structure": {"cell": {"a": 7.533, "b": 13.048, "c": 7.938, "beta": 108.44}, "sites": [["K", "2a", 0, 0, 0], ["K", "4g", 0, 0.3326, 0], ["Ce", "4h", 0, 0.1666, 0.5], ["Np", "2d", 0, 0.5, 0.5], ["Se", "4i", 0.2408, 0, 0.7131], ["Se", "8j", 0.2361, 0.3348, 0.713]], "relaxed_in": "r²SCAN+rVV10", "starting_structure": "a calculated one from the Alexandria database"}, "ground_state": {"method": "r²SCAN+rVV10", "program": "dft", "energy_above_hull_meV_per_atom": 0}, "notes_on_the_results": {"notes": ["By their coarse meshes of k-points, the list's energies can be several meV off.", "The magnetic order is undecided, since the lowest states are too close to rank with confidence. One of them has opposed spins and no net moment, and the values are for another.", "This is the lowest state found from 12 collinear starts. The list's distances and energies, per Ce or Np atom, are from rougher runs with fewer k-points, on the structure relaxed from parallel spins. With the full k-points, and relaxed only where that promised a gain, the best other state lies within 0.1 meV per Ce or Np atom of it. The gap depends on the order: in r²SCAN+rVV10 and on the same k-points, another state, with opposed spins and no net moment, has a gap that is 0.05 eV wider. The list leaves out further states, from +2.4 up."]}}